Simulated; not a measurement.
{"material": "amorphous Ti₀.₉Hf₀.₁O₂ on monolayer MoS₂", "family": "amorphous insulators on monolayer channels", "design": {"channel": "MoS2", "host": "Ti", "guest": "Hf", "share": 0.1, "nitrogen": 0}, "what": "one periodic stack of amorphous Ti₀.₉Hf₀.₁O₂ and monolayer MoS₂, with two interfaces", "formula": "Hf4Mo12Ti34H8O80S24", "method": "A stack is periodic, with one perfect trigonal prismatic sheet of 12 formula units between the two faces of a film of the insulator. The film was melted and quenched alone by the learned potential PET-MAD, with every mass set to 25 u, and four hydrogens on each face, which extra anions balance (two H₂O in an oxide). Restraints kept it within 21 Å, the anions apart, and each hydrogen on an anion near its face. That potential, with D3's dispersion, laid the sheet on the film and set the stack's height. Then r²SCAN+rVV10 relaxed its atoms for up to about eight steps at Γ, and r²SCAN at one other k-point lined up the sheet and the film's middle by the potentials at their atoms. The insulator's edges are medians over 6 cells of the glass alone, which PET-MAD quenched and r²SCAN relaxed. They are from PBE0 with 1/ε∞ of exact exchange, in one snapshot of PET-MAD's zero-point and 300 K vibrations. The sheet is cut from the 2H crystal, as r²SCAN+rVV10 relaxes that. Its edges are the free sheet's in HSE06, each moved as spin–orbit coupling moves r²SCAN's. The code is our DFT code, but for the crystal, the spin–orbit shifts and the glass's ε∞, which are VASP's.", "check_against_measurements": {"summary": "This method failed its check, against 20 barriers for holes by photoemission on MoS₂ and WS₂ of one or more layers. A change of insulator was 1.31 eV off (root mean square), where 0.5 was allowed and predicting no change gives 1.28. The values were 1.0 eV off, and the worst, one each of TiO₂ and ZnO, 2.5 eV. Three changes of channel on silica were 0.95 eV off, against 0.57. Six conduction edges by internal photoemission were from 0.4 eV too low to 1.4 eV too high. These figures are from before hydrogen was tethered to the anions in the melt. The channel's gap, which the barrier for electrons subtracts, is unchecked, as are the density, the permittivity and the bonds.", "properties": {}}, "caveats": ["The barriers rest on the dipoles of the film's faces, which the potential and the assumed amount of hydrogen set, and the standard errors leave that out. The potential feels no long-range field, and nothing keeps a film unpolarised. So a stack's barriers are for the film's middle, between faces whose own can differ by 2 eV. An insulator that is grown on a sheet may meet it quite differently, and its screening of the sheet's gap isn't included.", "A stack has a gap if r²SCAN gives it over 0.3 eV at its one k-point. The others are averaged in, and the mean is unsound if they are the majority.", "By our own rule, a cell is partly crystallised if its cations' strongest Bragg peak is over half a perfect crystal's. Glassy ones have 0.15 to 0.4 of it, and some lie between.", "The hybrid's gaps of these glasses can miss those of real films by about 2 eV either way. Silica's is 9.9 eV against a measured 8.9 (Afanas'ev and Stesmans, 2000).", "The quick quench leaves defects in some films, such as molecules of water, or silicon with under four anions."], "against_photoemission": "This very pair wasn't compared. In the check's TiO₂ on monolayer MoS₂, the barrier for holes is within 0.1 eV of one group's measured value. In the check's TiO₂ on multilayer MoS₂, the barrier for holes is 2.49 eV above one group's measured value. Those two groups' measurements conflict by about 2.5 eV, once the calculated change with thickness is allowed for. This design may miss by another amount.", "this_stack": {"electron_barrier_ev": 0.93, "hole_barrier_ev": 1.652, "r2scan_gap_at_one_k_point_ev": 2.134}, "mean_of_all_stacks": {"electron_barrier_ev": 0.544, "hole_barrier_ev": 2.038, "percent_with_a_gap": 100.0}, "partly_crystallised": false, "strongest_bragg_peak_of_the_cations": 0.289, "closest_pair_across_without_hydrogen": {"atoms": "S–O", "angstrom": 3.13}, "hydrogens_on_no_anion": 0, "oxygens_with_two_or_more_hydrogens": 0, "quench_ps": 14.1, "structure_from_learned_potential": {"lattice_angstrom": [[11.0, 0.0, 0.0], [-5.5, 9.526, 0.0], [0.0, 0.0, 23.73]], "sites_fractional": [["Mo", 0.1662, 0.6709, 0.0555], ["S", 0.8327, 0.3377, 0.9899], ["S", 0.8325, 0.3378, 0.1201], ["Mo", 0.3329, 0.0052, 0.056], ["S", 0.9996, 0.672, 0.9901], ["S", 0.9994, 0.6713, 0.121], ["Mo", 0.1667, 0.1714, 0.0557], ["S", 0.833, 0.8376, 0.9903], ["S", 0.8329, 0.8378, 0.1214], ["Mo", 0.3344, 0.5047, 0.055], ["S", 0.0004, 0.1708, 0.99], ["S", 0.0006, 0.1725, 0.1212], ["Mo", 0.5001, 0.8374, 0.0559], ["S", 0.1673, 0.5052, 0.9896], ["S", 0.1687, 0.505, 0.1202], ["Mo", 0.4999, 0.338, 0.0555], ["S", 0.166, 0.0047, 0.9904], ["S", 0.1658, 0.0052, 0.1214], ["Mo", 0.6664, 0.6709, 0.0558], ["S", 0.3334, 0.3374, 0.9899], ["S", 0.3336, 0.3387, 0.1209], ["Mo", 0.8336, 0.0046, 0.0559], ["S", 0.5011, 0.6716, 0.9902], ["S", 0.4996, 0.6706, 0.1212], ["Mo", 0.6655, 0.1709, 0.0555], ["S", 0.3329, 0.8383, 0.9909], ["S", 0.3328, 0.8374, 0.1214], ["Mo", 0.8323, 0.5049, 0.0552], ["S", 0.4996, 0.1712, 0.9902], ["S", 0.5004, 0.1724, 0.1213], ["Mo", 0.9996, 0.8383, 0.0558], ["S", 0.6659, 0.505, 0.9898], ["S", 0.6661, 0.5045, 0.1211], ["Mo", 0.0006, 0.338, 0.0552], ["S", 0.667, 0.0049, 0.9906], ["S", 0.6664, 0.0053, 0.1213], ["Ti", 0.5735, 0.5629, 0.7923], ["O", 0.0233, 0.0153, 0.4907], ["O", 0.0375, 0.8412, 0.4139], ["Ti", 0.2567, 0.6549, 0.369], ["Ti", 0.3729, 0.4751, 0.443], ["O", 0.5379, 0.6766, 0.6076], ["Hf", 0.916, 0.1262, 0.515], ["O", 0.6184, 0.9341, 0.3573], ["Ti", 0.4278, 0.0315, 0.7304], ["Ti", 0.1859, 0.0272, 0.5181], ["O", 0.2885, 0.1082, 0.4555], ["Ti", 0.3272, 0.5734, 0.5866], ["O", 0.19, 0.3839, 0.4509], ["O", 0.7614, 0.4384, 0.7151], ["O", 0.3183, 0.4092, 0.6142], ["O", 0.7426, 0.6876, 0.7478], ["Ti", 0.8518, 0.8811, 0.754], ["O", 0.0719, 0.6306, 0.3331], ["Ti", 0.7491, 0.0637, 0.7031], ["O", 0.274, 0.913, 0.662], ["O", 0.7868, 0.9792, 0.2573], ["O", 0.9913, 0.6982, 0.7699], ["O", 0.4054, 0.0028, 0.5351], ["O", 0.7404, 0.8801, 0.6715], ["Ti", 0.2799, 0.507, 0.7637], ["O", 0.3479, 0.7858, 0.3168], ["O", 0.5986, 0.6769, 0.8487], ["Ti", 0.2057, 0.7139, 0.6884], ["O", 0.1682, 0.5579, 0.7314], ["Ti", 0.6301, 0.7838, 0.3924], ["O", 0.8573, 0.571, 0.4231], ["O", 0.465, 0.6358, 0.7375], ["Ti", 0.8614, 0.85, 0.6114], ["O", 0.6592, 0.8793, 0.4562], ["O", 0.2129, 0.8645, 0.857], ["O", 0.4268, 0.8936, 0.4375], ["Ti", 0.3988, 0.2319, 0.3926], ["O", 0.8503, 0.4342, 0.6058], ["O", 0.9621, 0.3326, 0.5207], ["O", 0.2722, 0.8229, 0.7561], ["O", 0.7091, 0.0966, 0.4999], ["O", 0.0258, 0.4611, 0.2286], ["O", 0.6553, 0.4642, 0.8153], ["O", 0.5294, 0.9192, 0.6988], ["O", 0.6971, 0.1052, 0.6251], ["O", 0.7591, 0.2838, 0.8361], ["Ti", 0.0284, 0.6994, 0.4549], ["Ti", 0.7827, 0.5468, 0.5687], ["Ti", 0.664, 0.3196, 0.7826], ["O", 0.4889, 0.8379, 0.5443], ["O", 0.4661, 0.1709, 0.666], ["O", 0.1567, 0.4708, 0.3433], ["Ti", 0.4897, 0.2262, 0.5093], ["Ti", 0.7565, 0.0841, 0.3073], ["O", 0.4158, 0.572, 0.5145], ["O", 0.1195, 0.4473, 0.6187], ["O", 0.6759, 0.4308, 0.5087], ["O", 0.4809, 0.8246, 0.8819], ["Ti", 0.0168, 0.4816, 0.5618], ["Ti", 0.8768, 0.6289, 0.7075], ["O", 0.9845, 0.9237, 0.8088], ["O", 0.5413, 0.1706, 0.4468], ["Ti", 0.9759, 0.967, 0.4073], ["O", 0.8071, 0.4134, 0.3023], ["Ti", 0.4141, 0.3111, 0.6287], ["O", 0.9371, 0.1314, 0.4278], ["O", 0.7859, 0.9375, 0.5616], ["O", 0.1816, 0.6802, 0.438], ["O", 0.4578, 0.3637, 0.462], ["O", 0.0439, 0.1823, 0.5834], ["O", 0.6701, 0.1788, 0.7253], ["O", 0.3191, 0.3393, 0.3732], ["O", 0.807, 0.8447, 0.3707], ["O", 0.4705, 0.209, 0.7757], ["O", 0.4164, 0.6356, 0.3933], ["O", 0.0952, 0.0906, 0.3588], ["Ti", 0.1041, 0.278, 0.6471], ["O", 0.1908, 0.3287, 0.7329], ["Ti", 0.3533, 0.8343, 0.8309], ["O", 0.7092, 0.1834, 0.3751], ["O", 0.235, 0.0352, 0.7475], ["O", 0.5989, 0.4153, 0.6107], ["Hf", 0.6753, 0.2792, 0.6473], ["Ti", 0.1582, 0.9861, 0.6639], ["O", 0.056, 0.9386, 0.5948], ["Ti", 0.5332, 0.7622, 0.6765], ["Ti", 0.3292, 0.2659, 0.7479], ["O", 0.0347, 0.6606, 0.6634], ["O", 0.5973, 0.3856, 0.3737], ["Ti", 0.6747, 0.4965, 0.4366], ["Ti", 0.1172, 0.8727, 0.7953], ["O", 0.4602, 0.3912, 0.7047], ["Ti", 0.588, 0.0359, 0.5609], ["O", 0.3314, 0.1871, 0.5615], ["O", 0.2219, 0.1769, 0.6663], ["O", 0.9758, 0.8935, 0.6945], ["O", 0.9409, 0.2457, 0.319], ["Hf", 0.6172, 0.7444, 0.5243], ["Ti", 0.981, 0.4407, 0.3017], ["Hf", 0.1004, 0.2736, 0.3774], ["O", 0.9305, 0.1868, 0.6841], ["O", 0.2795, 0.6119, 0.8316], ["O", 0.439, 0.1542, 0.3338], ["Ti", 0.6372, 0.2579, 0.3267], ["O", 0.6245, 0.6353, 0.444], ["O", 0.3431, 0.6968, 0.6468], ["O", 0.8119, 0.6674, 0.6382], ["O", 0.2153, 0.6326, 0.5442], ["O", 0.6585, 0.1448, 0.2704], ["O", 0.7776, 0.9907, 0.7691], ["O", 0.9524, 0.6021, 0.5275], ["O", 0.38, 0.4108, 0.8041], ["Ti", 0.3227, 0.8207, 0.5034], ["O", 0.4827, 0.9965, 0.8019], ["Ti", 0.6064, 0.0367, 0.4291], ["O", 0.1605, 0.8467, 0.5089], ["O", 0.6026, 0.2149, 0.5646], ["O", 0.7817, 0.7148, 0.5444], ["H", 0.9513, 0.4337, 0.2014], ["H", 0.0421, 0.6984, 0.3281], ["H", 0.4436, 0.8601, 0.3246], ["H", 0.7615, 0.9448, 0.2196], ["H", 0.5607, 0.915, 0.8907], ["H", 0.5586, 0.7366, 0.8604], ["H", 0.821, 0.3562, 0.8615], ["H", 0.3191, 0.5941, 0.8648]]}, "structure_after_r2scan": {"lattice_angstrom": [[11.0, 0.0, 0.0], [-5.5, 9.526, 0.0], [0.0, 0.0, 23.73]], "sites_fractional": [["Mo", 0.1993, 0.6743, 0.0386], ["S", 0.8665, 0.3413, 0.9738], ["S", 0.866, 0.3413, 0.1046], ["Mo", 0.3666, 0.0083, 0.0383], ["S", 0.0324, 0.6744, 0.9728], ["S", 0.0336, 0.6753, 0.1047], ["Mo", 0.2, 0.175, 0.0391], ["S", 0.8666, 0.8416, 0.9728], ["S", 0.867, 0.8414, 0.1046], ["Mo", 0.3668, 0.508, 0.039], ["S", 0.0334, 0.1748, 0.9732], ["S", 0.0335, 0.1747, 0.105], ["Mo", 0.5334, 0.8408, 0.0387], ["S", 0.1996, 0.5071, 0.9733], ["S", 0.2003, 0.5085, 0.1048], ["Mo", 0.5335, 0.3414, 0.0387], ["S", 0.1997, 0.0091, 0.973], ["S", 0.2004, 0.0079, 0.1044], ["Mo", 0.7, 0.6747, 0.0388], ["S", 0.3668, 0.3413, 0.973], ["S", 0.3672, 0.3416, 0.1047], ["Mo", 0.8671, 0.0082, 0.039], ["S", 0.5333, 0.6742, 0.973], ["S", 0.5335, 0.6748, 0.1048], ["Mo", 0.699, 0.1741, 0.0391], ["S", 0.3669, 0.8406, 0.9728], ["S", 0.3663, 0.8413, 0.1042], ["Mo", 0.8666, 0.5088, 0.039], ["S", 0.5338, 0.1752, 0.9726], ["S", 0.5323, 0.1742, 0.1046], ["Mo", 0.0334, 0.8415, 0.0386], ["S", 0.7, 0.5083, 0.9728], ["S", 0.6998, 0.5082, 0.1047], ["Mo", 0.0337, 0.3412, 0.0392], ["S", 0.7005, 0.0084, 0.9735], ["S", 0.6996, 0.0071, 0.1049], ["Ti", 0.5767, 0.5523, 0.7823], ["O", 0.0143, 0.0164, 0.4978], ["O", 0.0219, 0.8395, 0.4197], ["Ti", 0.2379, 0.6531, 0.3733], ["Ti", 0.3547, 0.4767, 0.4476], ["O", 0.52, 0.6771, 0.6121], ["Hf", 0.9045, 0.1265, 0.522], ["O", 0.6004, 0.9317, 0.3624], ["Ti", 0.4269, 0.0323, 0.7389], ["Ti", 0.1733, 0.0223, 0.5266], ["O", 0.2772, 0.1088, 0.4634], ["Ti", 0.3122, 0.5723, 0.5933], ["O", 0.1713, 0.3863, 0.4554], ["O", 0.7626, 0.4275, 0.7195], ["O", 0.3108, 0.4101, 0.6241], ["O", 0.7445, 0.6627, 0.7389], ["Ti", 0.8231, 0.8513, 0.7699], ["O", 0.053, 0.628, 0.338], ["Ti", 0.7432, 0.0558, 0.7087], ["O", 0.2493, 0.9067, 0.6751], ["O", 0.7674, 0.9793, 0.2601], ["O", 0.0219, 0.7095, 0.7556], ["O", 0.38, 0.9957, 0.5434], ["O", 0.7193, 0.8739, 0.6762], ["Ti", 0.275, 0.5094, 0.7727], ["O", 0.3307, 0.7859, 0.3215], ["O", 0.655, 0.7267, 0.8207], ["Ti", 0.1859, 0.7103, 0.6971], ["O", 0.1619, 0.5586, 0.7418], ["Ti", 0.617, 0.7847, 0.3968], ["O", 0.8376, 0.5688, 0.4277], ["O", 0.4525, 0.6295, 0.7383], ["Ti", 0.8514, 0.8517, 0.6188], ["O", 0.6431, 0.8779, 0.4613], ["O", 0.2094, 0.8553, 0.8635], ["O", 0.4102, 0.8938, 0.4438], ["Ti", 0.3731, 0.2289, 0.3979], ["O", 0.8299, 0.426, 0.6098], ["O", 0.952, 0.3324, 0.5309], ["O", 0.2854, 0.8291, 0.7659], ["O", 0.697, 0.0951, 0.5066], ["O", 0.0094, 0.4579, 0.2318], ["O", 0.6584, 0.4662, 0.8166], ["O", 0.5193, 0.9209, 0.7082], ["O", 0.6788, 0.0963, 0.63], ["O", 0.7532, 0.2778, 0.8426], ["Ti", 0.0108, 0.6947, 0.4592], ["Ti", 0.7662, 0.5423, 0.5717], ["Ti", 0.664, 0.3136, 0.7886], ["O", 0.4751, 0.8383, 0.5487], ["O", 0.4533, 0.1682, 0.6736], ["O", 0.1378, 0.4687, 0.3476], ["Ti", 0.473, 0.2292, 0.5142], ["Ti", 0.7371, 0.0811, 0.3125], ["O", 0.3991, 0.5687, 0.5205], ["O", 0.1118, 0.4446, 0.6249], ["O", 0.6554, 0.426, 0.5126], ["O", 0.537, 0.844, 0.8625], ["Ti", 0.0047, 0.4837, 0.5711], ["Ti", 0.8769, 0.6147, 0.7037], ["O", 0.9634, 0.8832, 0.818], ["O", 0.5293, 0.1674, 0.4555], ["Ti", 0.9652, 0.9686, 0.4147], ["O", 0.7886, 0.4078, 0.3087], ["Ti", 0.4035, 0.3086, 0.6357], ["O", 0.9238, 0.131, 0.4347], ["O", 0.7795, 0.9358, 0.5668], ["O", 0.1654, 0.6769, 0.4431], ["O", 0.4384, 0.3624, 0.4664], ["O", 0.0366, 0.1821, 0.5906], ["O", 0.658, 0.1711, 0.7313], ["O", 0.3036, 0.345, 0.3777], ["O", 0.7958, 0.8515, 0.3766], ["O", 0.4691, 0.2141, 0.7821], ["O", 0.3978, 0.6377, 0.3991], ["O", 0.0913, 0.0952, 0.3684], ["Ti", 0.0978, 0.2775, 0.6534], ["O", 0.1876, 0.3293, 0.745], ["Ti", 0.3626, 0.8408, 0.8368], ["O", 0.6915, 0.1816, 0.3815], ["O", 0.2242, 0.0364, 0.7602], ["O", 0.5874, 0.4153, 0.6177], ["Hf", 0.6616, 0.2715, 0.6527], ["Ti", 0.1384, 0.9867, 0.6752], ["O", 0.0464, 0.9419, 0.6031], ["Ti", 0.5147, 0.7618, 0.6809], ["Ti", 0.3276, 0.2698, 0.758], ["O", 0.0308, 0.6369, 0.656], ["O", 0.5751, 0.3802, 0.3787], ["Ti", 0.6552, 0.4941, 0.4404], ["Ti", 0.1197, 0.8686, 0.8016], ["O", 0.463, 0.3978, 0.7146], ["Ti", 0.5696, 0.0353, 0.5657], ["O", 0.3206, 0.1901, 0.5691], ["O", 0.2155, 0.1805, 0.6766], ["O", 0.9564, 0.9015, 0.7017], ["O", 0.9221, 0.2433, 0.3248], ["Hf", 0.6005, 0.7421, 0.5292], ["Ti", 0.9635, 0.4381, 0.305], ["Hf", 0.083, 0.2734, 0.3828], ["O", 0.9196, 0.1877, 0.689], ["O", 0.2956, 0.6237, 0.841], ["O", 0.418, 0.1474, 0.3419], ["Ti", 0.617, 0.2534, 0.3331], ["O", 0.6058, 0.6335, 0.4481], ["O", 0.326, 0.6991, 0.6534], ["O", 0.8203, 0.6706, 0.6388], ["O", 0.2014, 0.6311, 0.5504], ["O", 0.6364, 0.1393, 0.2766], ["O", 0.7835, 0.993, 0.7744], ["O", 0.9341, 0.5948, 0.5314], ["O", 0.3894, 0.4204, 0.8115], ["Ti", 0.3056, 0.818, 0.5093], ["O", 0.482, 0.0131, 0.8129], ["Ti", 0.5911, 0.0352, 0.436], ["O", 0.1398, 0.8402, 0.5143], ["O", 0.5833, 0.2117, 0.5705], ["O", 0.7588, 0.7071, 0.5498], ["H", 0.9431, 0.4287, 0.201], ["H", 0.0355, 0.7022, 0.3269], ["H", 0.4267, 0.8584, 0.3307], ["H", 0.7388, 0.9661, 0.2212], ["H", 0.6118, 0.9402, 0.8586], ["H", 0.6015, 0.7764, 0.8392], ["H", 0.8002, 0.305, 0.8789], ["H", 0.3479, 0.6118, 0.8712]]}, "definitions": "The barrier for holes is the channel's valence edge less the insulator's, and that for electrons is the insulator's conduction edge less the channel's. By our own rule, the glass's valence edge passes over one filled level for every 20 anions, which in oxides usually puts it 0.2 to 0.7 eV under the highest, and with nitrogen can put it further. Its conduction edge passes over up to as many empty levels that are spread over fewer than ten atoms.", "run_times": ["r²SCAN and HSE06 on the channel in our DFT code, 2 runs (3 to 12 atoms): 8 to 30 s each on 16 vCPUs (AMD EPYC, Intel Xeon).", "melt, quench and vibrations of the glass with PET-MAD, 6 runs (102 atoms): 2,514 to 2,715 s each on 4 vCPUs (AMD EPYC).", "r²SCAN relaxation of the glass in our DFT code, 6 runs (102 atoms): 183 to 696 s each on 16 vCPUs (AMD EPYC, Intel Xeon).", "levels of the glass in our DFT code, once with HSE06 and twice with dielectric-dependent PBE0, 6 runs (102 atoms): 294 to 531 s each on 16 vCPUs (AMD EPYC, Intel Xeon).", "melt and quench of the film with PET-MAD, 16 runs (126 atoms): 794 to 2,657 s each on 4 vCPUs (AMD EPYC, Intel Xeon).", "relaxation of the sheet on the film with PET-MAD and D3, 16 runs (162 atoms): 258 to 628 s each on 4 vCPUs (AMD EPYC, Intel Xeon).", "r²SCAN+rVV10 relaxation of the stack in our DFT code, 16 runs (162 atoms): 73 to 143 s each on 16 vCPUs (AMD EPYC, Intel Xeon)."]}